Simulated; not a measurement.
{"formula": "LaYRh2", "space_group": "P4/mmm", "property": "Bader charges", "method": {"name": "r²SCAN, with Bader's analysis of the density", "program": "our DFT code", "known_error": "In our tests on over 100 crystals, our DFT code's and VASP's mean charges of an element differed by 0.01 e in the median, and by about 0.3 e at most, in perchlorates, where our DFT code's match a calculation with all the electrons."}, "notes": ["A Bader charge is not an oxidation state: in a salt it's usually smaller, and in an alloy it also counts how the atoms share the space.", "Our own script averages the atoms' charges, and gives any maximum of the density on a bond between two like atoms of a non-metal or metalloid to those atoms.", "Electrons between the atoms, as in an electride, count as an atom's unless the density has a maximum there."], "structure": {"cell": {"a": 3.466, "c": 7.126}, "sites": [["La", "1a", 0, 0, 0], ["Y", "1b", 0, 0, 0.5], ["Rh", "2h", 0.5, 0.5, 0.266]], "relaxed_in": "r²SCAN", "starting_structure": "a calculated one from the Alexandria database"}, "values": {"mean_charges_e": {"La": 1.3, "Y": 1.63, "Rh": -1.47}, "mean_basin_volumes_Å3": {"La": 20.6, "Y": 14.7, "Rh": 25.1}}, "ground_state": {"method": "r²SCAN", "program": "our DFT code", "energy_above_hull_meV_per_atom": 95, "magnetic_order": "none"}, "run_times": {"this_property": ["Our DFT code, r²SCAN single point with Bader charges (4 atoms, 2,400 k-points): 25 s on 4 vCPUs (Intel Xeon)."]}}